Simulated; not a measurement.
{"formula": "YbCmSe3", "space_group": "Cmcm", "property": "magnetic ground state among collinear orders", "method": {"name": "r²SCAN+rVV10", "program": "dft", "known_error": "On compounds of Ce, Yb and the actinides in our tests, it told rightly whether a magnet has a net moment or is an antiferromagnet in 29 of 41, and gave moments to 30 of 43 that have no magnetic order."}, "notes": ["The moments are spins alone, and a site's is that within a sphere whose radius is about 0.4 of its atom's shortest bond.", "A label such as Se1 counts that element's sites, in the structure's order.", "The values with spin–orbit coupling rest on a further run, with no atom moved and the spins started along c. All the others leave it out.", "The polarisation is averaged over about 0.1 eV.", "Nearly all the compounds of Cm from which the hull is built are copies of like elements' compounds, so a missing competing phase is likelier than usual.", "r²SCAN binds trivalent Yb too weakly, by about 0.6 eV for each Yb atom beyond its usual error, and divalent YbCl₂ by 0.4, in our tests against measurement. It also puts Yb's filled 4f levels too high, which narrows the gap of a compound of divalent Yb or closes it.", "r²SCAN+rVV10 can give a metal moments that are too large, or that the real one lacks, and can choose the wrong order."], "caution": "Some of these results are doubtful; see the notes after them.", "values": {"magnetic_order": "ferrimagnetic", "kind_of_order_is_decided_in_this_method": false, "net_moment_μB_per_formula_unit": 6.14, "magnetisation_T": 0.56, "site_moments_μB": {"Yb": -0.64, "Cm": 6.75, "Se1": -0.07, "Se2": -0.07}, "spin_polarisation_at_fermi_level_percent": 73, "with_spin_orbit": {"sizes_of_spin_moments_μB": {"Yb": 0.54, "Cm": 6.59}, "net_spin_moment_μB_per_formula_unit": 6.11}, "without_it_on_the_same_k_points": {"sizes_of_spin_moments_μB": {"Yb": 0.63, "Cm": 6.76}, "net_spin_moment_μB_per_formula_unit": 6.18}, "list_of_orders": [{"order": "spins opposed in all of the Cm–Cm pairs at 3.99 Å, half at 5.32 Å, half at 6.81 Å, all of the Yb–Yb pairs at 4.94 Å and half of the Cm–Yb pairs at 4.09 Å", "energy_meV_per_magnetic_atom": -0.1}, {"order": "the ground state's order (spins opposed in none of the Cm–Cm pairs at 3.99 Å, none at 5.32 Å, none at 6.81 Å, none of the Yb–Yb pairs at 4.94 Å and all of the Cm–Yb pairs at 4.09 Å)", "energy_meV_per_magnetic_atom": 0}, {"order": "spins opposed in all of the Cm–Cm pairs at 3.99 Å, half at 5.32 Å, half at 6.81 Å, none of the Yb–Yb pairs at 4.94 Å and all of the Cm–Yb pairs at 4.09 Å", "energy_meV_per_magnetic_atom": 2.5}]}, "structure": {"cell": {"a": 3.986, "b": 13.034, "c": 9.872}, "sites": [["Yb", "4a", 0, 0, 0], ["Cm", "4c", 0, 0.2507, 0.25], ["Se", "4c", 0, 0.9099, 0.25], ["Se", "8f", 0, 0.3538, 0.567]], "relaxed_in": "r²SCAN+rVV10", "starting_structure": "a guess, made by putting other elements into another crystal's structure, with its cell estimated from like compounds, by learned potentials and a fit to DFT's volumes"}, "ground_state": {"method": "r²SCAN+rVV10", "program": "dft", "energy_above_hull_meV_per_atom": 43}, "notes_on_the_results": {"notes": ["By their coarse meshes of k-points, the list's energies can be several meV off.", "Two compounds that might be among its lowest competing phases, Yb₁₁Cm₄Se₂₂ (structure by analogy, space group C2/m, with 37 atoms in its primitive cell) and Yb₃CmSe₆ (structure by analogy, space group P2_1/m, with 20 atoms in its primitive cell), went uncalculated, so the energy above the hull may be too low.", "One structure of this formula that might lie lower, YbCmSe₃ (structure by analogy, space group P2_1/m, with 20 atoms in its primitive cell), went uncalculated, so the energy above the hull may be too low.", "The magnetic order is undecided, since the lowest states are too close to rank with confidence. One of them has opposed spins and no net moment, and the values are for another. Spins are parallel out to 3.99 Å, and opposed in all of the Cm–Yb pairs at 4.09 Å and in all at 4.54 Å.", "This is the lowest state found from 11 collinear starts. The list's distances and energies, per Yb or Cm atom, are from rougher runs with fewer k-points, on the structure relaxed from parallel spins. With the two compared states relaxed and with the full k-points, none of them lies lower. Some spins of a parallel start turned over by themselves, so there is no relaxed parallel state to compare with. The list leaves out further states, from +3.7 up.", "With an open 4f shell on Yb, the crystal may really have a gap: in our tests r²SCAN left none in NaYbS₂, to which HSE06 gave 2.2 eV."]}}